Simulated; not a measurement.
{"formula": "CaAu2F8", "space_group": "I422", "property": "Seebeck coefficient against doping and temperature", "of": {"carriers": "electrons"}, "method": {"name": "Boltzmann equation at a constant relaxation time, on HSE06's bands with spin–orbit coupling, as our own script fitted them to its levels and r²SCAN's", "program": "The DFT code and BoltzTraP2 26.3.1", "known_error": "In our only tests with gaps over 1 eV in r²SCAN, on three oxides and TiCoSb, whose gaps reach 2.2 eV, it fell short of all 14 measured coefficients, typically by a third."}, "notes": ["BoltzTraP2 interpolated the bands from 144 k-points that symmetry leaves distinct, and misses further points near the edges by about 1 meV.", "Each mass is that of one parabolic band with as many electrons and the same conductivity or Seebeck coefficient.", "The values without an axis are for grains of all orientations side by side.", "While one sign of carrier conducts, the coefficient depends on how the relaxation time changes with energy, and not on its length. The second set of values has scattering in proportion to the density of states, which in doped crystals missed measurements by more, nearly always falling short, and sometimes had the wrong sign.", "Doping only moves the Fermi level in the static crystal's bands, which is crude at 10²¹ per cm³. Phonon drag and polarons are left out, and whether the crystal can be so doped or so heated isn't calculated.", "The remaining notes are on the crystal's structure and ground state.", "In our tests on compounds of Rh, Ir, Pd, Pt or Au with oxygen or a halogen, the gap in r²SCAN was typically 30 to 50% narrower than HSE06's, which may itself be too wide."], "caution": "Some of these results are doubtful; see the notes after them.", "values": {"net_doping_per_cm3": [1e+18, 1e+19, 1e+20, 1e+21], "seebeck_coefficient_microvolt_per_K": {"300 K": [-688, -490, -295, -124], "600 K": [-774, -576, -378, -187], "900 K": [-814, -616, -417, -221]}, "seebeck_coefficient_with_scattering_by_density_of_states_microvolt_per_K": {"300 K": [-623, -426, -232, -67], "600 K": [-714, -516, -319, -131], "900 K": [-766, -568, -370, -176]}, "seebeck_coefficient_by_axis_microvolt_per_K": {"a": {"300 K": [-687, -489, -294, -122], "600 K": [-777, -579, -381, -191], "900 K": [-819, -620, -422, -226]}, "c": {"300 K": [-689, -491, -296, -125], "600 K": [-773, -574, -377, -184], "900 K": [-811, -613, -414, -218]}}, "conductivity_over_relaxation_time_1e18_per_ohm_m_s": {"300 K": [0.012, 0.12, 1.2, 10], "600 K": [0.0086, 0.086, 0.85, 7.7], "900 K": [0.0064, 0.064, 0.63, 5.8]}, "conductivity_over_relaxation_time_by_axis_1e18_per_ohm_m_s": {"a": {"300 K": [0.0065, 0.064, 0.64, 5.6], "600 K": [0.0048, 0.048, 0.47, 4.3], "900 K": [0.0036, 0.036, 0.36, 3.3]}, "c": {"300 K": [0.022, 0.22, 2.2, 19], "600 K": [0.016, 0.16, 1.6, 15], "900 K": [0.012, 0.12, 1.2, 11]}}, "fermi_level_above_the_conduction_band_bottom_eV": {"300 K": [-0.14, -0.08, -0.02, 0.06], "600 K": [-0.35, -0.23, -0.11, 0.02], "900 K": [-0.58, -0.4, -0.23, -0.04]}, "conductivity_mass_in_electron_masses": {"300 K": [2.4, 2.4, 2.4, 2.8], "600 K": [3.3, 3.3, 3.3, 3.7], "900 K": [4.4, 4.4, 4.5, 4.8]}, "seebeck_mass_in_electron_masses": {"300 K": [4.5, 4.5, 4.5, 4.7], "600 K": [4.4, 4.4, 4.4, 4.3], "900 K": [4.0, 4.0, 4.0, 3.8]}, "highest_power_factor_over_relaxation_time_1e10_W_per_m_K2_s": {"300 K": 16, "600 K": 27, "900 K": 28}, "doping_at_that_power_factor_per_cm3": {"300 K": 7e+20, "600 K": 1e+21, "900 K": 1e+21}, "seebeck_coefficient_at_that_power_factor_microvolt_per_K": {"300 K": -146, "600 K": -187, "900 K": -221}, "gap_of_these_bands_eV": 4.15}, "structure": {"cell": {"a": 5.62, "c": 10.505}, "sites": [["Ca", "2a", 0, 0, 0], ["Au", "4d", 0, 0.5, 0.25], ["F", "16k", 0.1642, 0.3173, 0.8793]], "relaxed_in": "r²SCAN", "starting_structure": "a calculated one, made by putting other elements into a structure from the Materials Project or the Crystallography Open Database and relaxing it with the learned potential PET-OMat"}, "ground_state": {"method": "r²SCAN", "program": "dft", "energy_above_hull_meV_per_atom": 15, "magnetic_order": "none"}, "notes_on_the_results": {"notes": ["The bands are r²SCAN's, corrected by a fit to HSE06's own levels at 37 k-points. Near the edges the fit misses a point that is left out of it by about 4 meV, on average.", "The bands have a gap of 4.15 eV, against a gap of 2.48 eV in r²SCAN with spin–orbit coupling.", "Within 0.3 eV of their bottom, the conduction bands have minima at the zone-boundary point k = (0.5, 0.5, 0) (2 valleys) and at Γ (one valley, 0.18 eV higher). Here k is in the reciprocal axes of the conventional cell. Valleys with a barrier of under 15 meV between them count as one.", "The highest power factor is sought among the dopings of 10¹⁷ to 10²¹ per cm³ that give the coefficient the carriers' own sign, and leave the Fermi level within 0.5 eV of the gap. At 600 and 900 K it is still rising at one of those limits.", "The remaining notes are on the crystal's structure and ground state.", "The crystal lies 15 meV per atom above another structure of this formula, one built by analogy with a form of CdAu₂F₈, in space group P4/mcc."]}, "run_times": {"this_property": ["r²SCAN+SOC single point with band energies, 3 runs (11 atoms, 75 k-points): from 15 s (bands at 30 k-points) to 34 s (bands at 112 k-points) on 16 vCPUs (Intel Xeon), summing to 67 s.", "r²SCAN+SOC single point with band energies (11 atoms, 75 k-points, bands at 6 k-points): 16 s on 4 vCPUs (Intel Xeon).", "Gaussian-process model of a hybrid's correction to the bands, 3 runs: 2 to 3 s each on 4 vCPUs (Intel Xeon), summing to 7 s.", "HSE06+SOC single point with band energies, 2 runs (11 atoms, 3×3×3 k-mesh, light settings): 87 s (bands at 13 k-points) and 1.9 min (bands at 18 k-points) on 16 vCPUs (Intel Xeon).", "BoltzTraP2, band interpolation and Boltzmann transport (11 atoms, 16 bands, 144 irreducible k-points): 7 s on 4 vCPUs (Intel Xeon).", "BoltzTraP2, band interpolation and search for valleys (11 atoms, 16 bands, 144 irreducible k-points): 2 s on 4 vCPUs (Intel Xeon).", "Together these used 73 vCPU-minutes."]}}